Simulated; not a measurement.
{"formula": "Y2MgRu2", "space_group": "P4/mbm", "property": "Mössbauer parameters", "of": {"nucleus": "99Ru"}, "method": {"name": "r²SCAN", "program": "dft", "known_error": "In our tests its isomer shifts missed 11 measured ones by 0.06 mm/s on average, of a range of 1.9."}, "notes": ["The parameters are for atoms at rest. Velocities are for the γ ray of 89.4 keV. The coupling is eQVzz, for the excited level's tabulated quadrupole moment Q of +231 mb (Stone, IAEA, INDC(NDS)-0833, 2021).", "The hyperfine field rests on the calculated magnetic order, leaves out its orbital and dipolar parts, which can be as large, and isn't given as a value. In our tests on two oxides, with parallel spins, it was 0.9 and 2.9 times the measured one.", "The isomer shift is against Ru metal, from the density at the nucleus by a straight line that is fitted to the measured shifts of 11 sites. Four of those are complex ions, which we calculated in salts of our own choice. We haven't compared this nucleus's calculated couplings with measured ones.", "The gradients are those of the magnetic state, whose order, uneven filling of the orbitals or slight distortion can give a site a gradient or an asymmetry that the structure's symmetry forbids.", "Where the asymmetry is near 1, the signs and Vzz's axis say little."], "caution": "The crystal's structure or ground state is in some doubt; see the notes after the results.", "values": {"sites": {"Ru": {"isomer_shift_mm_per_s": 0.0, "quadrupole_coupling_mm_per_s": 0.44, "Vzz_1e21_V_per_m2": 5.62, "asymmetry": 0.93, "Vzz_axis": "at right angles to c (towards a neighbouring Ru)", "contact_hyperfine_field_T": null}}}, "structure": {"cell": {"a": 7.103, "c": 4.18}, "sites": [["Y", "4g", 0.1751, 0.6751, 0], ["Mg", "2b", 0, 0, 0.5], ["Ru", "4h", 0.3747, 0.8747, 0.5]], "relaxed_in": "r²SCAN", "starting_structure": "a calculated one from the Alexandria database"}, "ground_state": {"method": "r²SCAN", "program": "dft", "energy_above_hull_meV_per_atom": 68, "magnetic_order": "ferromagnetic", "kind_of_order_is_decided_in_this_method": false}, "notes_on_the_results": {"notes": ["At Ru the calculation gives a contact hyperfine field of −1.4 T, counted as positive along the crystal's net spin moment.", "By Löwdin's projections, Ru's d orbitals hold 7.69 electrons, and dxy + dx²−y² − (dxz + dyz)/2 − dz² is +0.24, with z along the axis of Vzz. These counts move charge from anions to cations, so they compare only between sites with like neighbours, and to about 0.03 electron. A positive imbalance makes Vzz more positive, but uneven p orbitals, which aren't counted, often outweigh it.", "The remaining notes are on the crystal's structure and ground state.", "Another structure of this formula, one from Alexandria in space group Immm, lies 47 meV per atom below the crystal.", "The magnetic order is undecided, since the lowest states are too close to rank with confidence. DFT often gives a metal weak moments that the real one lacks, so this one's may not be real."]}, "run_times": {"this_property": ["r²SCAN single point with electric field gradients, 2 runs (10 atoms, spin-polarised): 43 s (882 k-points) and 75 s (1,792 k-points) on 16 vCPUs (Intel Xeon).", "r²SCAN single point (10 atoms, 400 k-points, spin-polarised): 1.8 min on 4 vCPUs (Intel Xeon).", "Together these used 39 vCPU-minutes."]}}